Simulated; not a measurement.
{"formula": "V3SnC2", "space_group": "P6_3/mmc", "property": "relaxed structure and formation energy", "method": {"name": "r²SCAN", "program": "dft", "known_error": "On magnetic metals in our tests, it missed measured formation enthalpies by 0.08 eV per atom and volumes by 2% on average. Its competing phases and elements may have used any of our builds. Put on one zero, their energies agreed within 0.13 meV per atom in nine of ten, but about one magnetic run in fifty ended in another state."}, "notes": ["A learned potential took the relaxation's first steps, and DFT finished it. No distortion of lower symmetry was looked for, except any that an order of spins or orbitals brings, so the crystal may be unstable against one.", "The values with spin–orbit coupling rest on a further run, with no atom moved and the spins started along c. All the others leave it out.", "The hull is built from a list of measured and predicted phases of these elements, in the same method. Most of those were relaxed by a learned potential and then loosely by DFT, which in a few left the potential's cell as it was.", "In our tests the cohesive energies of 22 transition metals missed by 0.4 eV per atom on average, and a compound carries its elements' errors in proportion.", "The states at the Fermi level are averaged over about 0.1 eV.", "A label such as V1 counts that element's sites, in the structure's order.", "Our list of phases has no other structure of this formula, so none was compared.", "r²SCAN puts grey tin, the reference for Sn, about 0.1 eV per atom too far below white tin, the metal (against the real difference in Mehl et al., arXiv:2010.07168). So a metal's formation energy can be about 0.1 eV too high for each Sn atom, as our fit to measured intermetallics also finds, with a wide scatter. That changes its energy above the hull only where elemental Sn is a competing phase.", "r²SCAN can give a metal moments that are too large, or that the real one lacks, and can choose the wrong order."], "caution": "Some of these results are doubtful; see the notes after them.", "structure": {"cell": {"a": 3.028, "c": 17.953}, "sites": [["V", "2a", 0, 0, 0], ["V", "4f", "1/3", "2/3", 0.1233], ["Sn", "2b", 0, 0, 0.25], ["C", "4f", "1/3", "2/3", 0.5676]], "relaxed_in": "r²SCAN", "before_relaxation": {"source": "a calculated one from the Open Quantum Materials Database", "space_group": "P6_3/mmc", "cell": {"a": 3.033, "c": 17.986}, "sites": [["V", "2a", 0, 0, 0], ["V", "4f", "1/3", "2/3", 0.1227], ["Sn", "2b", 0, 0, 0.25], ["C", "4f", "1/3", "2/3", 0.5678]]}}, "values": {"formation_energy_eV_per_atom": -0.442, "energy_above_hull_meV_per_atom": 76, "cohesive_energy_eV_per_atom": 5.86, "band_gap_eV": 0.0, "states_at_fermi_level_per_eV_per_atom": 0.62, "unenhanced_sommerfeld_coefficient_mJ_per_K2_per_mol_of_atoms": 1.45, "density_g_per_cm3": 6.88, "volume_Å3_per_atom": 11.88, "magnetic_order": "antiferromagnetic", "kind_of_order_is_decided_in_this_method": false, "net_moment_μB_per_formula_unit": 0.0, "formation_energy_with_spin_orbit_eV_per_atom": -0.441, "band_gap_with_spin_orbit_eV": 0.0, "states_at_fermi_level_with_spin_orbit_per_eV_per_atom": 0.62, "dimensions_of_bonding": 3, "is_polar": false, "nearest_neighbours_Å": {"V–C": 2.01, "V–Sn": 2.87}, "neighbours": {"V1": "6 C at 2.13 Å and 12 V (6 at 2.82 and 6 at 3.03 Å) [VC₆ octahedron]", "V2": "3 C at 2.01 Å, 9 V (3 at 2.82 and 6 at 3.03 Å) and 3 Sn at 2.87 Å", "Sn": "6 V at 2.87 Å and 6 Sn at 3.03 Å [anticuboctahedron]", "C": "6 V (3 at 2.01 and 3 at 2.13 Å) [CV₆ octahedron, angles 86 to 97°]"}, "lowest_mixture_of_other_formulas": [{"formula": "V6C5", "space_group": "P3_112", "share_of_atoms": 0.458, "formation_energy_eV_per_atom": -0.662, "structure_is_from": "the Materials Project"}, {"formula": "V2C", "space_group": "Pnma", "share_of_atoms": 0.375, "formation_energy_eV_per_atom": -0.572, "structure_is_by_analogy": true}, {"formula": "Sn", "share_of_atoms": 0.167}], "energy_above_that_mixture_meV_per_atom": 76}, "notes_on_the_results": {"notes": ["Through its 6 C, V1 shares edges with 12 V, and corners with 6 V (V–C–V 175°). Through its 3 C, V2 shares edges with 3 V, and corners with 9 V (V–C–V 97 to 175°). That count leaves out Sn.", "The formation energy is relative to bcc V, grey Sn and graphite.", "The V₂C in the mixture lies 9 meV per atom below a measured form, which is in space group Pbcn (COD 1533881).", "The magnetic order is undecided, since the lowest states are too close to rank with confidence.", "In its magnetic order, a distortion strains the crystal by up to 0.2% and shifts atoms by up to 0.02 Å, which is averaged out in the structure that is given."]}, "run_times": {"relaxation_and_ground_state": ["The learned potential PET-OMat, first guess at the structure, which DFT may not use (12 atoms): 9 s on 4 vCPUs (AMD EPYC).", "r²SCAN single point, 13 runs (12 atoms): from 15 s (288 k-points, light settings) to 64 s (288 k-points, spin-polarised, light settings) on 4 vCPUs (Intel Xeon), summing to 7.9 min.", "r²SCAN single point, 6 runs (spin-polarised): from 14 s (12 atoms, 768 k-points) to 36 s (24 atoms, 144 k-points, light settings) on 16 vCPUs, summing to 2.5 min.", "r²SCAN relaxation, 3 runs (spin-polarised): from 16 s (12 atoms, 432 k-points, 6 steps) to 31 s (24 atoms, 144 k-points, 5 steps) on 16 vCPUs (Intel Xeon), summing to 66 s.", "r²SCAN single point (12 atoms, 288 k-points, spin-polarised, light settings): 2.5 min on 4 vCPUs (Intel Xeon).", "r²SCAN single point with band energies (24 atoms, 384 k-points, bands at 182 k-points, spin-polarised): 93 s on 16 vCPUs (Intel Xeon).", "r²SCAN single point with density of states (24 atoms, 72 k-points, 576-point k-mesh for the density of states, spin-polarised): 26 s on 16 vCPUs (AMD EPYC).", "r²SCAN+SOC single point with density of states (24 atoms, 72 k-points, 576-point k-mesh for the density of states): 2.9 min on 16 vCPUs (Intel Xeon).", "Together these used 3.0 vCPU-hours."]}}